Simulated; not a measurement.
{"formula": "La2Pt3CuGe4", "space_group": "P-4m2", "property": "Bader charges", "method": {"name": "r²SCAN, with Bader's analysis of the density", "program": "our DFT code", "known_error": "In our tests on over 100 crystals, our DFT code's and VASP's mean charges of an element differed by 0.01 e in the median, and by about 0.3 e at most, in perchlorates, where our DFT code's match a calculation with all the electrons."}, "notes": ["Sites are numbered by element in the order of the structure's list, and are given only where an element's atoms differ by 0.05 e or more.", "A Bader charge is not an oxidation state: in a salt it's usually smaller, and in an alloy it also counts how the atoms share the space.", "Our own script averages the atoms' charges, and gives any maximum of the density on a bond between two like atoms of a non-metal or metalloid to those atoms.", "Electrons between the atoms, as in an electride, count as an atom's unless the density has a maximum there.", "The values leave out spin–orbit coupling."], "structure": {"cell": {"a": 4.377, "c": 10.036}, "sites": [["La", "2g", 0, 0.5, 0.2489], ["Pt", "1a", 0, 0, 0], ["Pt", "2g", 0, 0.5, 0.6226], ["Cu", "1b", 0.5, 0.5, 0], ["Ge", "1c", 0.5, 0.5, 0.5], ["Ge", "1d", 0, 0, 0.5], ["Ge", "2g", 0, 0.5, 0.8726]], "relaxed_in": "r²SCAN", "starting_structure": "a calculated one from the Alexandria database"}, "values": {"mean_charges_e": {"La": 1.64, "Pt": -1.22, "Cu": -0.1, "Ge": 0.12}, "charges_of_unlike_sites_e": {"Pt1": -1.1, "Pt2": -1.28, "Ge1": 0.31, "Ge2": 0.31, "Ge3": -0.06}, "mean_basin_volumes_Å3": {"La": 21.1, "Pt": 23.2, "Cu": 14.9, "Ge": 16.4}}, "ground_state": {"method": "r²SCAN", "program": "our DFT code", "energy_above_hull_meV_per_atom": 0, "magnetic_order": "none"}, "run_times": {"this_property": ["Our DFT code, r²SCAN single point with Bader charges (10 atoms, 486 k-points): 55 s on 4 vCPUs (AMD EPYC)."]}}